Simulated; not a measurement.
{"formula": "CsCuNpS3", "space_group": "Cmcm", "property": "Bader charges", "method": {"name": "r²SCAN+rVV10, with Bader's analysis of the density", "program": "our DFT code", "known_error": "In our tests on over 100 crystals, our DFT code's and VASP's mean charges of an element differed by 0.01 e in the median, and by about 0.3 e at most, in perchlorates, where our DFT code's match a calculation with all the electrons."}, "notes": ["A Bader charge is not an oxidation state: in a salt it's usually smaller, and in an alloy it also counts how the atoms share the space.", "Our own script averages the atoms' charges, and gives any maximum of the density on a bond between two like atoms of a non-metal or metalloid to those atoms.", "The values leave out spin–orbit coupling.", "The remaining notes are on the crystal's structure and ground state.", "A partly filled 5f shell has several states in r²SCAN, and a calculation can end in one that is up to 0.1 eV per atom above the lowest, with another gap and another ranking of the magnetic orders.", "The ground state's moments on neptunium are the spins alone, without the orbital moments that spin–orbit coupling brings. The real moments on neptunium, and their order, may be quite different, or they may vanish.", "r²SCAN puts the filled 5f levels of neptunium too high and the empty ones too low, so the real gap may be much wider than r²SCAN's.", "r²SCAN+rVV10 can choose the wrong magnetic order, or give one to a crystal that really has none."], "caution": "The crystal's structure or ground state is in some doubt; see the notes after the results.", "structure": {"cell": {"a": 3.984, "b": 15.132, "c": 10.293}, "sites": [["Cs", "4c", 0, 0.2602, 0.25], ["Cu", "4c", 0, 0.5354, 0.25], ["Np", "4a", 0, 0, 0], ["S", "4c", 0, 0.9489, 0.25], ["S", "8f", 0, 0.3856, 0.5598]], "relaxed_in": "r²SCAN+rVV10", "starting_structure": "a measured one from the Crystallography Open Database"}, "values": {"mean_charges_e": {"Cs": 0.82, "Cu": 0.46, "Np": 1.99, "S": -1.09}, "mean_basin_volumes_Å3": {"Cs": 35.9, "Cu": 13.4, "Np": 18.8, "S": 29.1}}, "ground_state": {"method": "r²SCAN+rVV10", "program": "our DFT code", "energy_above_hull_meV_per_atom": 0, "magnetic_order": "ferromagnetic", "kind_of_order_is_decided_in_this_method": false}, "notes_on_the_results": {"notes": ["The remaining notes are on the crystal's structure and ground state.", "The magnetic order is undecided, since the states that were compared may fill their orbitals differently."]}, "run_times": {"this_property": ["Our DFT code, r²SCAN+rVV10 single point with Bader charges (12 atoms, 120 k-points, spin-polarised): 2.5 min on 16 vCPUs (AMD EPYC)."]}}